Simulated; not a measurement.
{"subject": "A step of wet etching: the Ga–P bond of Ga(OH)₂(H₂O)–PH₂, attacked in water by HF, with 4 further water molecules", "context": "The cluster is a free molecule that stands for one site of GaP, with no lattice to hold it. A metal starts with at most four neighbours here, fewer than it has in many solids, and so may react far more easily than its film. Its levels include its uptake of water, which is taken to be fast, so they aren't like for like with a nonmetal's. It can take up only the case's own few waters, which it shares with any second metal, so it may still have too few. The etchant is met in dilute HF. Clusters and etchants are crossed systematically, so this needn't be a workable etch, and one step's rate isn't a film's etch rate.", "cluster_smiles": "[OH][Ga:1]([OH])(<-[OH2])[PH2:2]", "etchant_smiles": "[FH:3]", "numbered_atoms": "1 is the centre, 2 leaves it, and 3 or an atom like it attacks. Protons on N, O, S and halogens are free to move, so the names are of the starting forms.", "total_charge": 0, "method": {"search": "A learned potential (OrbMol-v2), with a correction for the solvent that we fitted to DFT, searched at random for the complexes, intermediates and saddles, with protons passing directly or by way of the other molecules. It kept only paths on which the named etchant breaks the named bond, though a water may bind the centre too, and which leave the cluster's other bonds whole. So an attack by another of the molecules, on another bond or on a capping group may be faster. Most of that search ran on a quicker network that we taught to copy the potential, which then refined the lowest. A second search tried more of the waters on each metal, and other ways of sharing them and their protons, at the minima and saddles of the likelier paths, and a third did so again at those that then seemed to decide the barrier. DFT converged those that seemed clearly lower, and ωB97M-V chose among them. B3LYP-D4 binds each of a metal's ligands about 10 kJ/mol more weakly than ωB97M-V. That, and its liking for H₃O⁺, were then allowed for in choosing those forms, the paths and the side wells. All structures are closed shells, so no path by way of radicals, or of the solid's own electrons and holes, was searched.", "structures_and_vibrations": "B3LYP-D4 in PySCF, in a C-PCM continuum of water with SMD's radii (but at least 2 Å for metals), then converged the lowest candidates, followed each saddle downhill to both its ends by relaxations in short steps, and gave the vibrations, by differences of its forces. Its basis is def2-SVP on H to F, and def2-TZVP on heavier atoms without the main groups' f functions, with diffuse functions on N, chalcogens and halogens. Every structure, vibration and energy here is from DFT or beyond. ", "energies": "Final energies are single points by PySCF, in the def2-TZVPD basis with density fitting, in SMD's continuum of water at 25 °C, with SMD18's radii for Br and I and at least 2 Å for each metal. Elements past Kr have def2's scalar-relativistic core potentials, and there is no other relativity, no spin–orbit coupling and no counterpoise correction. The second continuum is C-PCM, with 1.2 times the van der Waals radii (1.32 Å for H, and at least 2.4 Å for metals) and no surface tensions. The values in a vacuum are on the same structures. There most ions with two or more negative charges don't bind their last electrons, which only the basis holds in. CCSD(T) is a composite estimate of its basis limit in a vacuum, with ωB97M-V's solvation energy added: Hartree–Fock in quadruple zeta, MP2's correlation extrapolated from triple and quadruple zeta (both by PySCF), and Psi4's DLPNO-CCSD(T) less its local MP2 in triple zeta, with its normal cut-offs, but for a tight one on pairs and looser ones on triples. The bases are jun-cc-pV(n+d)Z for H, B to F and Al to Cl, cc-pwCVnZ for the d block, and aug-cc-pwCVnZ less its highest diffuse shell for the heavier p block, with core potentials from Cu on. The d block's outer cores and the heavier p block's d shells are correlated, and other cores are frozen. On 14 small reactions of ours, the local approximation was 0.014 eV (0.6% of their mean size) from canonical CCSD(T) on average, and at most 0.04 eV (3%), and bound every complex a little too weakly.", "charges_and_bond_orders": "Charges, Wiberg's bond orders (both in intrinsic atomic orbitals) and frontier levels are ωB97M-V's in SMD. Atoms are numbered by their lines in that point's own structure, and angles are in degrees.", "free_energies": "A free energy adds to each method's energy the zero-point and thermal terms of a rigid rotor and harmonic oscillator, with Grimme's free-rotor entropy for soft modes, at 1 mol/L. Each state is the lowest arrangement that was found for it, with no symmetry number or entropy of conformers, so values are for one bond. Changes of conformer and of hydrogen bonds, the moves of protons away from an intermediate's centre or within the reactants' and products' complexes, and a metal's uptake of water are all taken to be fast.", "barriers_and_rates": "The barrier is the largest rise in free energy along the path, from the separate reactants, their complex, or any intermediate that is reached before that rise's top. B3LYP-D4, with estimated thermal terms, judges which minima off the path are so reached. But where such a minimum seemed deep enough to raise the barrier, and its way in lay within about 30 kJ/mol of that top, ωB97M-V at 25 °C settles it for all methods. Every method's barrier is along the path that is lowest by ωB97M-V, which needn't be its own lowest. Rates are Eyring's, with no tunnelling or recrossing. The continuum is that of pure water at 25 °C at every temperature, which is a rough stand-in for a hot or concentrated bath, and its own entropy is counted in the energy. Bringing molecules together costs a gas's entropy here, so a barrier from the separate reactants probably grows too fast with temperature, by roughly 15 kJ/mol in 100 K, and these rates give no reliable activation energy."}, "known_errors": "These calculations missed their check against measurements, in every method. On 31 measured rates of molecules in water, ωB97M-V's barriers are 13 kJ/mol (17%) off on average, which is over a hundredfold in rate. It orders 49 of 53 clearly different pairs of molecules' rates rightly, but its differences are about as far off as the measured ones are large. Against 19 etch rates of Si, Ge and their compounds, each taken as one site's barrier, it's 27 kJ/mol (30%) off, and orders only 16 of 21 clear pairs rightly, so it doesn't predict selectivities. Its 22 activation energies are 30 kJ/mol (51%) too low on average. No molecule tested an oxidation, fluoride's attack on Si, or any bond of Si or Ge but Si–O, and nothing tested HfO₂, ZrO₂, a low-k film or any III–V compound but AlN. For metals, ωB97M-V's barriers are 15 kJ/mol (29%) too low on average for eight exchanges on dissolved Al and Ga. Against nine etch rates of metals' oxides they are 44 (54%) too low, and order only 8 of 14 clear pairs rightly. In our own tests, three new searches in place of the one, with an earlier and less thorough way of following them up, moved 102 barriers by 4 kJ/mol (6%) on average, 13 of them by over 10, and by at most 26. Converging and vibrating the structures again in a triple-zeta basis on every atom moved 21 smaller cases' barriers by 1.2 kJ/mol (1.4%) on average, and by at most 4. The forces leave out the grid's response. Adding it, on a finer grid, moved 34 structures' free energies by 0.3 kJ/mol on average (0.4% of a typical barrier), and by at most 3.", "separate_reactants": {"about": "The zero of every level is the cluster alone at 1 mol/L, and the etchant together with its waters at 1 mol/L, each in the continuum. Its metal has taken up no more water there, so the other levels include any that it then binds.", "cluster": {"centre": "Ga2", "centre's_charge": 1.12, "centre's_neighbours": [{"atoms": "Ga2–P5", "group": "PH₂, which leaves", "length_ang": 2.334, "bond_order": 0.93, "charge": -0.23}, {"atoms": "Ga2–O1", "group": "OH", "length_ang": 1.851, "bond_order": 0.69, "charge": -0.94, "hydrogen_bonds_accepted": 0, "angle_from_the_leaving_atom": 122}, {"atoms": "Ga2–O3", "group": "OH", "length_ang": 1.849, "bond_order": 0.69, "charge": -0.94, "hydrogen_bonds_accepted": 0, "angle_from_the_leaving_atom": 123}, {"atoms": "Ga2–O4", "group": "OH₂", "length_ang": 2.085, "bond_order": 0.33, "charge": -0.68, "hydrogen_bonds_accepted": 0, "angle_from_the_leaving_atom": 106}], "highest_filled_eV": -9.185, "lowest_empty_eV": 0.52}, "etchant_with_its_waters": {"molecules": "HF + 4 H₂O", "highest_filled_eV": -11.544, "imaginary_modes_counted_as_real_per_cm": ["13i"]}}, "mechanism": "binding first: the metal takes a new group, beside its waters or in place of one, and the bond breaks afterwards", "lowest_path_found": [{"point": "the reactants' complex", "molecules": "GaH₇PO₃⁺ + F⁻ + 4 H₂O", "free_energy_at_25_C_kJ_per_mol": {"ωB97M-V": -12.1, "PBE0-D3(BJ)": -17.9, "r²SCAN-D4": -23.2, "LC-ωPBE-D3(BJ)": -10.2, "ωB97M-V in C-PCM": -15.4}, "energy_without_thermal_terms_by_ωB97M-V_kJ_per_mol": -85.9, "centre": "Ga2", "centre's_charge": 1.11, "centre's_neighbours": [{"atoms": "Ga2–P5", "group": "PH₂, which leaves", "length_ang": 2.319, "bond_order": 0.99, "charge": -0.18}, {"atoms": "Ga2–O1", "group": "OH₂", "length_ang": 1.97, "bond_order": 0.45, "charge": -0.73, "hydrogen_bonds_accepted": 0, "angle_from_the_leaving_atom": 112}, {"atoms": "Ga2–O3", "group": "OH", "length_ang": 1.855, "bond_order": 0.67, "charge": -0.89, "hydrogen_bonds_accepted": 1, "angle_from_the_leaving_atom": 129}, {"atoms": "Ga2–O4", "group": "OH₂", "length_ang": 1.954, "bond_order": 0.46, "charge": -0.72, "hydrogen_bonds_accepted": 0, "angle_from_the_leaving_atom": 112}]}, {"point": "saddle 1", "what": "Between the two ends of its descents, H17 moves from F6 to P5.", "unstable_mode_per_cm": "804i", "that_mode_mostly_changes": ["F6–H17", "P5–H17"], "free_energy_at_25_C_kJ_per_mol": {"ωB97M-V": 42.3, "PBE0-D3(BJ)": 25.8, "r²SCAN-D4": 19.8, "LC-ωPBE-D3(BJ)": 28.0, "ωB97M-V in C-PCM": 40.9}, "energy_without_thermal_terms_by_ωB97M-V_kJ_per_mol": -14.3, "centre": "Ga2", "centre's_charge": 1.19, "centre's_neighbours": [{"atoms": "Ga2–P5", "group": "PH₃, which leaves", "length_ang": 2.363, "bond_order": 0.77, "charge": 0.03}, {"atoms": "Ga2–O1", "group": "OH", "length_ang": 1.853, "bond_order": 0.66, "charge": -0.89, "hydrogen_bonds_accepted": 1, "angle_from_the_leaving_atom": 116}, {"atoms": "Ga2–O3", "group": "OH", "length_ang": 1.839, "bond_order": 0.72, "charge": -0.93, "hydrogen_bonds_accepted": 0, "angle_from_the_leaving_atom": 117}, {"atoms": "Ga2–O4", "group": "OH₂", "length_ang": 1.957, "bond_order": 0.44, "charge": -0.73, "hydrogen_bonds_accepted": 0, "angle_from_the_leaving_atom": 104}], "other_changing_bonds": [{"atoms": "P5–H17", "length_ang": 1.624, "bond_order": 0.61}, {"atoms": "F6–H17", "length_ang": 1.242, "bond_order": 0.31}]}, {"point": "intermediate 1", "what": "an intermediate with the bond whole, and no new group other than water on the metal", "molecules": "GaH₈PO₄ + HF + 3 H₂O", "free_energy_at_25_C_kJ_per_mol": {"ωB97M-V": 2.7, "PBE0-D3(BJ)": 5.1, "r²SCAN-D4": -7.7, "LC-ωPBE-D3(BJ)": -1.3, "ωB97M-V in C-PCM": -5.3}, "energy_without_thermal_terms_by_ωB97M-V_kJ_per_mol": -50.2, "centre": "Ga2", "centre's_charge": 1.24, "centre's_neighbours": [{"atoms": "Ga2–P5", "group": "PH₃, which leaves", "length_ang": 2.735, "bond_order": 0.4, "charge": 0.21}, {"atoms": "Ga2–O1", "group": "OH", "length_ang": 1.858, "bond_order": 0.65, "charge": -0.88, "hydrogen_bonds_accepted": 1, "angle_from_the_leaving_atom": 92}, {"atoms": "Ga2–O3", "group": "OH", "length_ang": 1.85, "bond_order": 0.69, "charge": -0.94, "hydrogen_bonds_accepted": 0, "angle_from_the_leaving_atom": 83}, {"atoms": "Ga2–O4", "group": "OH₂", "length_ang": 2.028, "bond_order": 0.39, "charge": -0.72, "hydrogen_bonds_accepted": 0, "angle_from_the_leaving_atom": 176}, {"atoms": "Ga2–O10", "group": "OH", "length_ang": 1.913, "bond_order": 0.51, "charge": -0.8, "hydrogen_bonds_accepted": 1, "angle_from_the_leaving_atom": 84}]}, {"point": "saddle 2", "what": "Between the two ends of its descents, Ga2–F6 forms.", "unstable_mode_per_cm": "85i", "that_mode_mostly_changes": ["Ga2–F6"], "free_energy_at_25_C_kJ_per_mol": {"ωB97M-V": 37.8, "PBE0-D3(BJ)": 37.3, "r²SCAN-D4": 24.3, "LC-ωPBE-D3(BJ)": 28.3, "ωB97M-V in C-PCM": 35.0}, "energy_without_thermal_terms_by_ωB97M-V_kJ_per_mol": -28.2, "centre": "Ga2", "centre's_charge": 1.18, "centre's_neighbours": [{"atoms": "Ga2–P5", "group": "PH₃, which leaves", "length_ang": 2.385, "bond_order": 0.7, "charge": 0.36}, {"atoms": "Ga2–O1", "group": "OH", "length_ang": 1.868, "bond_order": 0.63, "charge": -0.89, "hydrogen_bonds_accepted": 1, "angle_from_the_leaving_atom": 107}, {"atoms": "Ga2–O3", "group": "OH", "length_ang": 1.824, "bond_order": 0.75, "charge": -0.93, "hydrogen_bonds_accepted": 0, "angle_from_the_leaving_atom": 123}, {"atoms": "Ga2–O4", "group": "OH₂", "length_ang": 1.945, "bond_order": 0.47, "charge": -0.72, "hydrogen_bonds_accepted": 0, "angle_from_the_leaving_atom": 107}, {"atoms": "Ga2–F6", "group": "F", "length_ang": 2.625, "bond_order": 0.12, "charge": -0.68, "hydrogen_bonds_accepted": 2, "angle_from_the_leaving_atom": 63}], "other_imaginary_modes_counted_as_real_per_cm": ["6i"]}, {"point": "intermediate 2", "what": "an intermediate with the bond whole, and a new group other than water on the metal", "molecules": "GaH₇PO₃F + 4 H₂O", "free_energy_at_25_C_kJ_per_mol": {"ωB97M-V": -17.4, "PBE0-D3(BJ)": -11.6, "r²SCAN-D4": -24.1, "LC-ωPBE-D3(BJ)": -18.4, "ωB97M-V in C-PCM": -28.9}, "energy_without_thermal_terms_by_ωB97M-V_kJ_per_mol": -78.1, "centre": "Ga2", "centre's_charge": 1.26, "centre's_neighbours": [{"atoms": "Ga2–P5", "group": "PH₃, which leaves", "length_ang": 2.712, "bond_order": 0.42, "charge": 0.22}, {"atoms": "Ga2–O1", "group": "OH", "length_ang": 1.85, "bond_order": 0.68, "charge": -0.94, "hydrogen_bonds_accepted": 0, "angle_from_the_leaving_atom": 84}, {"atoms": "Ga2–O3", "group": "OH₂", "length_ang": 2.009, "bond_order": 0.4, "charge": -0.72, "hydrogen_bonds_accepted": 0, "angle_from_the_leaving_atom": 172}, {"atoms": "Ga2–O4", "group": "OH", "length_ang": 1.875, "bond_order": 0.58, "charge": -0.84, "hydrogen_bonds_accepted": 2, "angle_from_the_leaving_atom": 92}, {"atoms": "Ga2–F6", "group": "F", "length_ang": 1.842, "bond_order": 0.53, "charge": -0.65, "hydrogen_bonds_accepted": 0, "angle_from_the_leaving_atom": 83}]}, {"point": "saddle 3", "what": "Between the two ends of its descents, Ga2–P5 breaks.", "unstable_mode_per_cm": "50i", "that_mode_mostly_changes": ["Ga2–P5"], "free_energy_at_25_C_kJ_per_mol": {"ωB97M-V": -21.9, "PBE0-D3(BJ)": -14.2, "r²SCAN-D4": -25.7, "LC-ωPBE-D3(BJ)": -20.2, "ωB97M-V in C-PCM": -32.6}, "energy_without_thermal_terms_by_ωB97M-V_kJ_per_mol": -79.6, "note": "By ωB97M-V, with the thermal terms, it lies under a neighbouring minimum, and so is no barrier from that side.", "centre": "Ga2", "centre's_charge": 1.33, "centre's_neighbours": [{"atoms": "Ga2–P5", "group": "PH₃, which leaves", "length_ang": 3.055, "bond_order": 0.24, "charge": 0.14}, {"atoms": "Ga2–O1", "group": "OH", "length_ang": 1.835, "bond_order": 0.7, "charge": -0.93, "hydrogen_bonds_accepted": 0, "angle_from_the_leaving_atom": 80}, {"atoms": "Ga2–O3", "group": "OH₂", "length_ang": 1.965, "bond_order": 0.44, "charge": -0.72, "hydrogen_bonds_accepted": 0, "angle_from_the_leaving_atom": 172}, {"atoms": "Ga2–O4", "group": "OH", "length_ang": 1.86, "bond_order": 0.6, "charge": -0.85, "hydrogen_bonds_accepted": 2, "angle_from_the_leaving_atom": 86}, {"atoms": "Ga2–F6", "group": "F", "length_ang": 1.827, "bond_order": 0.55, "charge": -0.64, "hydrogen_bonds_accepted": 0, "angle_from_the_leaving_atom": 77}]}, {"point": "the products' complex", "molecules": "GaH₄O₃F + H₃P + 4 H₂O", "free_energy_at_25_C_kJ_per_mol": {"ωB97M-V": -33.8, "PBE0-D3(BJ)": -27.5, "r²SCAN-D4": -38.0, "LC-ωPBE-D3(BJ)": -33.7, "ωB97M-V in C-PCM": -39.3}, "energy_without_thermal_terms_by_ωB97M-V_kJ_per_mol": -90.0, "centre": "Ga2", "centre's_charge": 1.43, "centre's_neighbours": [{"atoms": "Ga2–P5", "group": "PH₃, which leaves", "length_ang": 4.171, "bond_order": 0, "charge": 0.04}, {"atoms": "Ga2–O1", "group": "OH", "length_ang": 1.838, "bond_order": 0.68, "charge": -0.88, "hydrogen_bonds_accepted": 1}, {"atoms": "Ga2–O3", "group": "OH₂", "length_ang": 1.914, "bond_order": 0.48, "charge": -0.73, "hydrogen_bonds_accepted": 0}, {"atoms": "Ga2–O4", "group": "OH", "length_ang": 1.841, "bond_order": 0.66, "charge": -0.88, "hydrogen_bonds_accepted": 1}, {"atoms": "Ga2–F6", "group": "F", "length_ang": 1.823, "bond_order": 0.57, "charge": -0.64, "hydrogen_bonds_accepted": 0}]}], "barrier": {"at_25_C_kJ_per_mol": {"ωB97M-V": 73.3, "PBE0-D3(BJ)": 72.8, "r²SCAN-D4": 63.3, "LC-ωPBE-D3(BJ)": 56.8, "ωB97M-V in C-PCM": 80.2}, "range_over_the_methods_kJ_per_mol": 23.4, "that_range_as_percent_of_ωB97M-V's_barrier": 32, "by_ωB97M-V_it_runs": "from intermediate 3, a side well that is reached more easily than that top, to saddle 1", "its_parts_by_ωB97M-V_kJ_per_mol": {"energy_in_a_vacuum": 112.6, "the_continuum": -25.6, "zero_point_energy": -15.4, "thermal_enthalpy": -1.5, "minus_T_times_entropy": 3.2}, "the_same_rise_by_the_structures'_B3LYP-D4_kJ_per_mol": 66.0}, "rates": [{"celsius": 25, "barrier_by_ωB97M-V_kJ_per_mol": 73.3, "log10_of_the_rate_per_second_with_1_mol_per_L_of_etchant": {"ωB97M-V": -0.1, "PBE0-D3(BJ)": 0.0, "r²SCAN-D4": 1.7, "LC-ωPBE-D3(BJ)": 2.8, "ωB97M-V in C-PCM": -1.3}}, {"celsius": 80, "barrier_by_ωB97M-V_kJ_per_mol": 73.7, "log10_of_the_rate_per_second_with_1_mol_per_L_of_etchant": {"ωB97M-V": 2.0, "PBE0-D3(BJ)": 2.0, "r²SCAN-D4": 3.4, "LC-ωPBE-D3(BJ)": 4.4, "ωB97M-V in C-PCM": 0.9}}], "another_path": {"mechanism": "binding first: the metal takes a new group, beside its waters or in place of one, and the bond breaks afterwards", "points": ["the reactants' complex", {"point": "saddle 4", "what": "Between the two ends of its descents, Ga2–F6 forms, H17 moves from F6 to O9, H23 moves from O9 to O10 and H25 moves from O10 to O1.", "unstable_mode_per_cm": "144i", "that_mode_mostly_changes": ["O9–H17", "F6–H17", "Ga2–F6", "O10–H23"], "free_energy_at_25_C_kJ_per_mol": {"ωB97M-V": 13.2, "PBE0-D3(BJ)": 10.8, "r²SCAN-D4": -2.1, "LC-ωPBE-D3(BJ)": 16.8, "ωB97M-V in C-PCM": 4.5}, "energy_without_thermal_terms_by_ωB97M-V_kJ_per_mol": -54.6, "centre": "Ga2", "centre's_charge": 1.07, "centre's_neighbours": [{"atoms": "Ga2–P5", "group": "PH₂, which leaves", "length_ang": 2.344, "bond_order": 0.93, "charge": -0.23}, {"atoms": "Ga2–O1", "group": "OH", "length_ang": 1.882, "bond_order": 0.61, "charge": -0.89, "hydrogen_bonds_accepted": 1, "angle_from_the_leaving_atom": 124}, {"atoms": "Ga2–O3", "group": "OH₂", "length_ang": 2.113, "bond_order": 0.33, "charge": -0.71, "hydrogen_bonds_accepted": 0, "angle_from_the_leaving_atom": 98}, {"atoms": "Ga2–O4", "group": "OH", "length_ang": 1.879, "bond_order": 0.62, "charge": -0.88, "hydrogen_bonds_accepted": 1, "angle_from_the_leaving_atom": 123}, {"atoms": "Ga2–F6", "group": "F", "length_ang": 2.269, "bond_order": 0.23, "charge": -0.56, "hydrogen_bonds_accepted": 1, "angle_from_the_leaving_atom": 87}], "other_changing_bonds": [{"atoms": "F6–H17", "length_ang": 1.144, "bond_order": 0.4}, {"atoms": "O9–H17", "length_ang": 1.206, "bond_order": 0.42}, {"atoms": "O9–H23", "length_ang": 1.029, "bond_order": 0.65}, {"atoms": "O10–H23", "length_ang": 1.544, "bond_order": 0.19}]}, {"point": "intermediate 3", "what": "an intermediate with the bond whole, and a new group other than water on the metal", "molecules": "GaH₅PO₂F + 5 H₂O", "free_energy_at_25_C_kJ_per_mol": {"ωB97M-V": -31.0, "PBE0-D3(BJ)": -35.5, "r²SCAN-D4": -38.9, "LC-ωPBE-D3(BJ)": -28.4, "ωB97M-V in C-PCM": -39.3}, "energy_without_thermal_terms_by_ωB97M-V_kJ_per_mol": -101.3, "centre": "Ga2", "centre's_charge": 1.15, "centre's_neighbours": [{"atoms": "Ga2–P5", "group": "PH₂, which leaves", "length_ang": 2.325, "bond_order": 0.97, "charge": -0.2}, {"atoms": "Ga2–O1", "group": "OH", "length_ang": 1.874, "bond_order": 0.6, "charge": -0.85, "hydrogen_bonds_accepted": 2, "angle_from_the_leaving_atom": 119}, {"atoms": "Ga2–O3", "group": "OH₂", "length_ang": 1.948, "bond_order": 0.47, "charge": -0.73, "hydrogen_bonds_accepted": 0, "angle_from_the_leaving_atom": 116}, {"atoms": "Ga2–F6", "group": "F", "length_ang": 1.857, "bond_order": 0.53, "charge": -0.61, "hydrogen_bonds_accepted": 1, "angle_from_the_leaving_atom": 115}]}, {"point": "saddle 5", "what": "Between the two ends of its descents, H24 moves from O10 to P5 and H25 moves from O7 to O10.", "unstable_mode_per_cm": "1108i", "that_mode_mostly_changes": ["O10–H24", "P5–H24"], "free_energy_at_25_C_kJ_per_mol": {"ωB97M-V": 45.0, "PBE0-D3(BJ)": 29.1, "r²SCAN-D4": 21.4, "LC-ωPBE-D3(BJ)": 33.8, "ωB97M-V in C-PCM": 35.6}, "energy_without_thermal_terms_by_ωB97M-V_kJ_per_mol": -22.3, "centre": "Ga2", "centre's_charge": 1.21, "centre's_neighbours": [{"atoms": "Ga2–P5", "group": "PH₃, which leaves", "length_ang": 2.355, "bond_order": 0.79, "charge": 0.04}, {"atoms": "Ga2–O1", "group": "OH", "length_ang": 1.861, "bond_order": 0.65, "charge": -0.9, "hydrogen_bonds_accepted": 1, "angle_from_the_leaving_atom": 105}, {"atoms": "Ga2–O3", "group": "OH", "length_ang": 1.873, "bond_order": 0.6, "charge": -0.86, "hydrogen_bonds_accepted": 2, "angle_from_the_leaving_atom": 108}, {"atoms": "Ga2–F6", "group": "F", "length_ang": 1.837, "bond_order": 0.57, "charge": -0.64, "hydrogen_bonds_accepted": 0, "angle_from_the_leaving_atom": 115}], "other_changing_bonds": [{"atoms": "P5–H24", "length_ang": 1.632, "bond_order": 0.61}, {"atoms": "O10–H24", "length_ang": 1.323, "bond_order": 0.32}]}, "intermediate 2", "saddle 3", "the products' complex"], "barrier_at_25_C_kJ_per_mol": {"ωB97M-V": 76.0, "PBE0-D3(BJ)": 64.6, "r²SCAN-D4": 60.4, "LC-ωPBE-D3(BJ)": 62.3, "ωB97M-V in C-PCM": 74.9}}, "net_reaction": {"about": "That bond's reaction with the neutral reagent, between separate molecules in the continuum with no explicit water, each at 1 mol/L but for water, which is pure. Against eight measured equilibria, ωB97M-V's net reactions are 28 kJ/mol (109%) too favourable for the four in which HF replaces a borate's OH, and 6 (47%) off on average for the rest. Against the NBS tables (Wagman et al., J. Phys. Chem. Ref. Data 11, Suppl. 2, 1982), ωB97M-V in SMD hydrates a lone HF 14 kJ/mol (43%) too weakly, and a water 4 kJ/mol (16%) too strongly, which by itself makes the side with HF too high.", "smiles": "F + [OH][Ga]([OH])(<-[OH2])[PH2] >> P + [OH][Ga]([OH])(<-[OH2])[F]", "free_energy_at_25_C_kJ_per_mol": {"ωB97M-V": -60.4, "PBE0-D3(BJ)": -49.2, "r²SCAN-D4": -60.1, "LC-ωPBE-D3(BJ)": -59.2, "CCSD(T)": -55.8, "ωB97M-V in C-PCM": -59.9}, "energy_without_thermal_terms_by_ωB97M-V_kJ_per_mol": -50.4}, "other_saddles_or_held_points": {"about": "These are the structures' own B3LYP-D4 energies, with no thermal terms, above the reactants' complex. None is on the paths above.", "list": [{"between": ["the products' complex", "intermediate 1"], "is_a_saddle": true, "energy_kJ_per_mol": 66.1, "changing_bonds_ang": ["Ga–P 2.53", "Ga–F 2.47", "F–H 1.07", "O–H 1.30"]}]}, "starts_in_the_search": 9825, "series": ["Ga(OH)₂(H₂O) bound to an element of group V, in which what changes is the group that leaves", "M(OH)₂(H₂O)–PH₂, in which what changes is the element M", "Ga(OH)₂(H₂O)–PH₂ with each etchant"], "structures_ang": {"the separate cluster": ["O -1.151 -0.376 1.801", "Ga -0.416 0.372 0.276", "O -0.012 2.095 0.812", "O 1.518 -0.405 0.326", "P -1.247 -0.120 -1.848", "H -1.547 -1.241 1.620", "H 0.282 2.644 0.070", "H 1.588 -1.322 0.006", "H 1.930 -0.399 1.209", "H -0.044 0.250 -2.509", "H -0.902 -1.498 -1.764"], "the reactants' complex": ["O -1.301 0.728 -0.179", "Ga -0.551 0.208 1.567", "O 0.317 1.778 2.042", "O 0.969 -0.841 0.927", "P -2.045 -1.073 2.793", "F -1.334 -1.102 -1.809", "O -0.095 -2.868 -0.352", "O 0.888 -0.596 -3.108", "O 2.182 0.488 -0.952", "O 0.585 2.725 -0.468", "H -1.328 -0.036 -0.889", "H -0.147 2.252 2.747", "H 0.633 -1.686 0.484", "H 1.494 -0.337 0.211", "H -1.232 -1.056 3.960", "H -2.819 0.054 3.186", "H -0.773 1.475 -0.549", "H -0.649 -2.277 -0.934", "H -0.725 -3.342 0.212", "H 0.027 -0.827 -2.669", "H 1.253 -1.439 -3.416", "H 1.785 0.089 -1.768", "H 1.748 1.366 -0.876", "H 0.564 3.670 -0.680", "H 0.554 2.647 0.520"], "saddle 1": ["O 2.864 -0.617 -0.542", "Ga 1.689 0.815 -0.477", "O 2.580 2.423 -0.445", "O 0.952 0.543 1.316", "P -0.207 0.682 -1.881", "F -2.581 1.193 -0.374", "O 1.364 -2.863 -0.606", "O -1.082 2.189 1.635", "O -2.703 -1.297 0.672", "O -0.113 -1.805 1.456", "H 3.477 -0.546 -1.289", "H 2.018 3.151 -0.749", "H 0.198 1.185 1.506", "H 0.543 -0.392 1.415", "H -0.199 -0.596 -2.470", "H 0.008 1.508 -3.000", "H -1.605 0.986 -1.112", "H 1.955 -2.063 -0.656", "H 0.876 -2.867 -1.443", "H -1.547 2.111 2.481", "H -1.718 1.866 0.952", "H -3.324 -1.301 1.416", "H -2.728 -0.377 0.320", "H -1.049 -1.661 1.171", "H 0.331 -2.269 0.703"], "intermediate 1": ["O 1.328 0.793 1.358", "Ga 0.384 -0.408 0.301", "O -1.431 -0.741 0.437", "O 0.269 0.938 -1.212", "P 0.534 -2.367 2.204", "F 0.213 -2.629 -2.537", "O -0.817 -0.285 -3.330", "O -1.089 3.093 -0.457", "O -0.275 2.816 2.115", "O 1.398 -1.631 -0.765", "H 0.321 2.044 1.906", "H -1.918 -0.224 -0.223", "H -0.169 0.544 -2.021", "H -0.240 1.770 -0.979", "H -0.173 -2.261 3.422", "H 0.050 -3.626 1.785", "H -0.740 3.927 -0.807", "H -0.526 -1.204 -3.119", "H -1.785 -0.308 -3.283", "H -0.848 3.090 0.507", "H 0.785 -2.169 -1.697", "H 1.727 0.379 2.137", "H -0.973 2.453 2.681", "H 1.783 -2.781 2.718", "H 2.192 -1.215 -1.138"], "saddle 2": ["O 1.754 0.691 1.612", "Ga 0.483 -0.308 0.676", "O -1.048 0.102 1.579", "O 0.633 0.485 -1.094", "P 1.319 -2.535 0.517", "F -1.002 -2.047 -0.612", "O -0.823 -0.832 -2.820", "O 0.273 3.059 -0.996", "O 1.125 3.294 1.554", "O -3.112 -1.776 0.821", "H 2.652 0.566 1.271", "H -1.803 -0.477 1.358", "H 0.072 0.079 -1.829", "H 0.497 1.492 -1.103", "H 0.502 -3.503 1.114", "H 1.528 -2.991 -0.791", "H 0.569 3.252 -0.065", "H -1.017 -1.407 -2.018", "H -1.659 -0.396 -3.042", "H 0.879 3.556 -1.568", "H -2.360 -1.950 0.187", "H 1.370 2.329 1.639", "H 0.408 3.431 2.192", "H 2.567 -2.752 1.131", "H -3.806 -1.362 0.287"], "intermediate 2": ["O -0.018 -2.335 1.274", "Ga -0.033 -1.194 -0.183", "O 1.694 -0.278 0.282", "O -1.049 0.382 -0.199", "P -2.142 -2.696 -0.989", "F 0.652 -1.687 -1.820", "O -0.103 2.349 -1.788", "O 1.553 0.876 2.666", "O -1.000 1.644 2.193", "O 2.460 1.532 -1.500", "H 0.751 -2.166 1.839", "H 1.695 0.178 1.176", "H -0.481 2.224 -2.672", "H -1.976 0.231 -0.437", "H -1.825 -4.048 -1.242", "H -3.284 -2.884 -0.181", "H 2.783 1.118 -2.315", "H -0.495 1.622 -1.232", "H -2.787 -2.392 -2.207", "H 2.114 1.660 2.764", "H 0.625 1.222 2.595", "H -1.073 1.176 1.317", "H -1.636 1.198 2.772", "H 1.557 1.883 -1.721", "H 2.019 0.389 -0.393"], "saddle 3": ["O -0.006 -2.374 1.229", "Ga 0.096 -1.117 -0.104", "O 1.785 -0.216 0.344", "O -1.037 0.358 -0.135", "P -2.313 -2.730 -1.068", "F 0.619 -1.655 -1.770", "O -0.164 2.256 -1.859", "O 1.604 0.928 2.698", "O -0.920 1.760 2.181", "O 2.429 1.598 -1.439", "H 0.780 -2.329 1.794", "H 1.777 0.239 1.244", "H -0.494 2.039 -2.745", "H -1.954 0.108 -0.328", "H -1.897 -4.047 -1.378", "H -3.493 -3.092 -0.371", "H 2.814 1.199 -2.234", "H -0.544 1.558 -1.263", "H -2.939 -2.461 -2.310", "H 2.182 1.697 2.815", "H 0.685 1.296 2.609", "H -1.027 1.240 1.341", "H -1.575 1.393 2.792", "H 1.514 1.882 -1.702", "H 2.078 0.468 -0.339"], "the products' complex": ["O -0.975 -2.115 1.168", "Ga -1.358 -0.883 -0.142", "O -0.916 0.810 0.633", "O -0.648 -1.133 -1.822", "P 2.751 -0.226 -0.427", "F -3.151 -0.698 -0.419", "O -0.571 1.129 -3.278", "O 0.998 0.913 2.374", "O 1.040 -1.726 2.903", "O -0.634 2.713 -1.099", "H -0.980 -3.020 0.821", "H -0.808 1.579 -0.025", "H -0.628 0.264 -2.787", "H 0.275 -1.425 -1.770", "H 1.810 0.764 -0.808", "H 2.785 -0.846 -1.706", "H -1.405 3.301 -1.117", "H -1.355 1.152 -3.848", "H 1.777 -1.112 0.100", "H 0.726 1.418 3.156", "H 1.072 -0.032 2.677", "H 0.719 -1.974 3.782", "H 0.287 -1.923 2.282", "H -0.654 2.217 -1.962", "H -0.158 0.854 1.312"], "saddle 4": ["O -1.280 0.819 0.173", "Ga -0.020 0.668 -1.217", "O -1.008 -1.002 -2.055", "O 1.377 -0.506 -0.767", "P 0.007 2.028 -3.126", "F 1.241 2.252 -0.194", "O 0.753 -2.227 1.123", "O -1.493 -2.878 -0.247", "O 1.709 1.716 2.046", "O -0.170 0.019 2.461", "H 1.591 2.487 2.625", "H -1.841 -0.756 -2.488", "H -1.547 1.743 0.289", "H 2.154 -0.001 -0.488", "H -0.568 3.153 -2.476", "H -1.231 1.559 -3.646", "H 1.473 2.023 0.904", "H 1.072 -1.605 0.396", "H 1.470 -2.858 1.283", "H -2.261 -2.656 0.302", "H -0.705 -2.744 0.340", "H -1.242 -1.714 -1.384", "H 0.987 1.030 2.305", "H 0.200 -0.855 2.201", "H -0.669 0.304 1.640"], "intermediate 3": ["O 0.797 1.427 0.149", "Ga 1.235 -0.319 0.668", "O -0.172 -1.332 -0.219", "O -1.816 2.111 0.207", "P 3.400 -1.091 0.317", "F 0.631 -0.481 2.416", "O 0.808 1.511 -2.568", "O 0.073 -1.086 -2.815", "O -1.894 -1.046 3.158", "O -2.517 -0.519 0.520", "H 1.414 2.085 0.505", "H -0.096 -1.296 -1.227", "H -0.840 1.923 0.229", "H -1.987 2.658 0.988", "H 3.243 -1.082 -1.097", "H 3.036 -2.458 0.457", "H -1.117 -1.037 0.033", "H 0.849 1.537 -1.576", "H 1.710 1.709 -2.864", "H 0.397 -0.146 -2.831", "H 0.808 -1.618 -3.157", "H -2.184 -0.392 3.811", "H -0.952 -0.824 2.973", "H -2.383 0.458 0.431", "H -2.443 -0.692 1.489"], "saddle 5": ["O -0.222 2.186 1.948", "Ga -0.063 2.168 0.093", "O -1.396 1.150 -0.740", "O -1.984 -1.167 0.645", "P 2.013 1.143 -0.339", "F -0.238 3.885 -0.536", "O -0.134 -0.489 2.604", "O 0.048 -2.543 -0.815", "O -0.291 -0.515 -2.570", "O 1.749 -1.473 0.975", "H -1.065 2.565 2.241", "H -2.151 1.684 -1.031", "H -1.409 -1.803 0.174", "H -1.847 -0.321 0.152", "H 3.034 1.982 0.145", "H 2.257 1.150 -1.723", "H -0.930 -0.696 -3.275", "H -0.124 0.492 2.459", "H -0.872 -0.789 2.021", "H 0.132 -3.412 -1.235", "H 1.184 -1.967 0.317", "H -0.745 0.131 -1.965", "H -0.045 -1.880 -1.551", "H 2.005 -0.341 0.340", "H 1.095 -1.144 1.666"]}, "run_times": ["search by a learned potential (OrbMol-v2) plus a model of solvation (25 atoms): 633 s on 32 vCPUs (Intel Xeon).", "convergence of saddles, with the descents to their ends, by B3LYP-D4 in C-PCM water, in PySCF, 7 runs (25 atoms): 481 to 1,084 s each on 8 vCPUs (AMD EPYC).", "relaxation of the lowest candidates by B3LYP-D4 in C-PCM water, in PySCF, 6 runs (25 atoms): 213 to 627 s each on 8 vCPUs (AMD EPYC, Intel Xeon).", "search by a learned potential (OrbMol-v2) plus a model of solvation, 5 runs (11 to 25 atoms): 83 to 1,333 s each on 16 vCPUs (AMD EPYC, Intel Xeon).", "vibrations by B3LYP-D4 in C-PCM water, in PySCF, 11 runs (25 atoms): 655 to 1,106 s each on 16 vCPUs (AMD EPYC, Intel Xeon).", "def2-TZVPD single points in PySCF, in four functionals in SMD water, and in ωB97M-V also in C-PCM and a vacuum, 18 runs (2 to 25 atoms): 11 to 1,097 s each on 4 vCPUs (AMD EPYC, Intel Xeon).", "relaxation of the lowest candidates by B3LYP-D4 in C-PCM water, in PySCF, 6 runs (2 to 14 atoms): 12 to 144 s each on 4 vCPUs (AMD EPYC).", "vibrations by B3LYP-D4 in C-PCM water, in PySCF, 6 runs (2 to 14 atoms): 7 to 233 s each on 4 vCPUs (AMD EPYC).", "search by a learned potential (OrbMol-v2) plus a model of solvation, 3 runs (2 to 9 atoms): 11 to 130 s each on 4 vCPUs (AMD EPYC)."]}